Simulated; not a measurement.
{"formula": "Rb3TlAu6Se5", "space_group": "P31m", "property": "Bader charges", "method": {"name": "r²SCAN+rVV10, with Bader's analysis of the density", "program": "our DFT code", "known_error": "In our tests on over 100 crystals, our DFT code's and VASP's mean charges of an element differed by 0.01 e in the median, and by about 0.3 e at most, in perchlorates, where our DFT code's match a calculation with all the electrons."}, "notes": ["Sites are numbered by element in the order of the structure's list, and are given only where an element's atoms differ by 0.05 e or more.", "A Bader charge is not an oxidation state: in a salt it's usually smaller, and in an alloy it also counts how the atoms share the space.", "Our own script averages the atoms' charges, and gives any maximum of the density on a bond between two like atoms of a non-metal or metalloid to those atoms.", "The values leave out spin–orbit coupling.", "The remaining notes are on the crystal's structure and ground state.", "The gap in r²SCAN+rVV10 is typically 20 to 30% too narrow, by our tests.", "With spin–orbit coupling a gap in r²SCAN+rVV10 is usually too narrow, so it needn't be nearer the real one than the gap without."], "structure": {"cell": {"a": 10.167, "c": 5.065}, "sites": [["Rb", "3c", 0.3915, 0, 0], ["Tl", "1a", 0, 0, 0.4305], ["Au", "6d", 0.1687, 0.7177, 0.5288], ["Se", "2b", "1/3", "2/3", 0.2506], ["Se", "3c", 0.7592, 0, 0.8151]], "relaxed_in": "r²SCAN+rVV10", "starting_structure": "a calculated one, made by putting other elements into a structure from the Materials Project or the Crystallography Open Database and relaxing it with the learned potential PET-OMat"}, "values": {"mean_charges_e": {"Rb": 0.82, "Tl": 0.5, "Au": -0.12, "Se": -0.44}, "charges_of_unlike_sites_e": {"Se1": -0.34, "Se2": -0.51}, "mean_basin_volumes_Å3": {"Rb": 27.2, "Tl": 36.6, "Au": 30.7, "Se": 30.2}}, "ground_state": {"method": "r²SCAN+rVV10", "program": "our DFT code", "energy_above_hull_meV_per_atom": 32, "magnetic_order": "none"}, "run_times": {"this_property": ["Our DFT code, r²SCAN+rVV10 single point with Bader charges (15 atoms, 128 k-points): 34 s on 16 vCPUs (Intel Xeon)."]}}